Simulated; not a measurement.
{"formula": "Y3Ru", "space_group": "Pnma", "property": "relaxed structure and formation energy", "method": {"name": "r²SCAN", "program": "dft", "known_error": "On alloys and other crystals with few anions or none in our tests, it missed measured formation enthalpies by 0.05 eV per atom and volumes by 1.5% on average. Its competing phases and elements may have used one too. Put on one zero, their energies agreed within 0.13 meV per atom in nine of ten, but about one magnetic run in fifty ended in another state."}, "notes": ["A learned potential took the relaxation's first steps, and DFT finished it. No distortion of lower symmetry was looked for, except any that an order of spins or orbitals brings, so the crystal may be unstable against one.", "The hull is built from a list of measured and predicted phases of these elements, in the same method. Most of those were relaxed by a learned potential and then loosely by DFT, which in a few left the potential's cell as it was.", "In our tests the cohesive energies of 22 transition metals missed by 0.4 eV per atom on average, and a compound carries its elements' errors in proportion.", "The states at the Fermi level are averaged over about 0.1 eV.", "A label such as Y1 counts that element's sites, in the structure's order.", "The formation energy is relative to hcp Y (ferromagnetic in r²SCAN, unlike the real metal; the moments lower it by about 40 meV per atom) and hcp Ru.", "Our list of phases has no other structure of this formula, so none was compared."], "values": {"formation_energy_eV_per_atom": -0.293, "energy_above_hull_meV_per_atom": 0, "cohesive_energy_eV_per_atom": 4.96, "band_gap_eV": 0.0, "states_at_fermi_level_per_eV_per_atom": 0.65, "unenhanced_sommerfeld_coefficient_mJ_per_K2_per_mol_of_atoms": 1.54, "density_g_per_cm3": 5.69, "volume_Å3_per_atom": 26.86, "magnetic_order": "none", "dimensions_of_bonding": 3, "is_polar": false, "nearest_neighbours_Å": {"Y–Ru": 2.7}, "neighbours": {"Y1": "2 Ru at 2.70 and 2.81 Å (138° apart) and 6 Y (2 at 3.53, 2 at 3.55 and 2 at 3.56 Å)", "Y2": "3 Ru (1 at 2.85, 1 at 2.97 and 1 at 3.22 Å) and 7 Y at 3.40 to 3.58 Å", "Ru": "8 Y at 2.70 to 3.22 Å"}, "lowest_mixture_of_other_formulas": [{"formula": "Y5Ru2", "space_group": "C2/c", "share_of_atoms": 0.875, "formation_energy_eV_per_atom": -0.323, "structure_is_from": "the Materials Project"}, {"formula": "Y", "share_of_atoms": 0.125}], "energy_above_that_mixture_meV_per_atom": -11}, "structure": {"cell": {"a": 7.318, "b": 9.211, "c": 6.375}, "sites": [["Y", "4c", 0.0459, 0.25, 0.1329], ["Y", "8d", 0.1748, 0.0657, 0.6707], ["Ru", "4c", 0.386, 0.25, 0.9667]], "relaxed_in": "r²SCAN", "before_relaxation": {"source": "a calculated one from the Materials Project", "space_group": "Pnma", "cell": {"a": 7.329, "b": 9.209, "c": 6.377}, "sites": [["Y", "4c", 0.0449, 0.25, 0.1321], ["Y", "8d", 0.1746, 0.0655, 0.6707], ["Ru", "4c", 0.3852, 0.25, 0.9671]]}}, "notes_on_the_results": {"notes": ["The relaxed crystal is itself among the listed phases, one from the Materials Project, and the Materials Project or the COD lists a sample in its space group.", "No lower state came from starting with parallel spins."]}, "run_times": {"relaxation_and_ground_state": ["r²SCAN single point, 2 runs (16 atoms): 19 s (72 k-points, light settings) and 33 s (24 k-points, spin-polarised) on 4 vCPUs (AMD EPYC).", "r²SCAN single point, 3 runs (16 atoms): from 12 s to 13 s (both of those: 72 k-points, spin-polarised, light settings) on 16 vCPUs (AMD EPYC), summing to 38 s.", "r²SCAN relaxation (16 atoms, 96 k-points, 5 steps): 16 s on 16 vCPUs (AMD EPYC).", "r²SCAN single point with band energies (16 atoms, 120 k-points, bands at 126 k-points): 25 s on 16 vCPUs (AMD EPYC).", "Together these used 25 vCPU-minutes."]}}